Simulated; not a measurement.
{"formula": "Sr3Pd4Sn7", "space_group": "C2/m", "property": "orbital make-up of the electronic states", "method": {"name": "r²SCAN, with Löwdin's projections of the states", "program": "our DFT code", "known_error": "In our tests on 61 crystals, our DFT code and VASP agreed within 0.05 eV on a centre and 1 point on a share nine times in ten, but another choice of orbitals often changes a share by 10 to 60% of itself, and typically moves a centre by 0.1 eV, or by 0.3 for an early metal's d and 0.7 for a metal's p."}, "notes": ["Our DFT code projects the states on free atoms' orbitals, made orthogonal by Löwdin's method, and our own script averages over energy, so counts and shares are approximate.", "A shell's centre is the mean energy of the middle 80% of its filled states, over all its element's atoms, and its marks are the means around their 10% and 90% points. Its count includes its share of the bonds, so a formally empty shell has one too.", "Energies are from the Fermi level, and states are counted down to −12 eV, or −17 for Sn 5s and Sn 5p. A shell may have gaps between its marks, so its centre is a mean and needn't be a level. Weight in a distant band can pull a mark far out, and the centre too.", "Densities of states are of both spins, and are converged to about 5%, except beside narrow peaks and in dips. Those at the Fermi level are averaged over about 0.1 eV, so beside a steep edge they take in its tail.", "The rest of the states lies in shells that aren't named, such as most elements' outer s, or in no orbital, as between the atoms. Most metals' empty p shells aren't projected on, so their neighbours' counts and shares take in part of that weight.", "The empty d shell of Sr is projected on for the shares, and not for the counts.", "The d shell of Sr is wide enough to take in part of the neighbours' states, so its weight at the Fermi level can be too high.", "These states are calculated without spin–orbit coupling, which would split Sn 5p."], "structure": {"cell": {"a": 17.261, "b": 4.629, "c": 10.331, "beta": 125.33}, "sites": [["Sr", "2a", 0, 0, 0], ["Sr", "4i", 0.3158, 0, 0.3119], ["Pd", "4i", 0.128, 0, 0.8562], ["Pd", "4i", 0.342, 0, 0.715], ["Sn", "2c", 0, 0, 0.5], ["Sn", "4i", 0.1642, 0, 0.4258], ["Sn", "4i", 0.3189, 0, 0.9574], ["Sn", "4i", 0.4978, 0, 0.2734]], "relaxed_in": "r²SCAN", "starting_structure": "a calculated one from the Alexandria database"}, "values": {"filled_shells": {"Pd 4d": {"electrons_per_atom": 9.4, "centre_eV": -3.23, "lower_mark_eV": -4.4, "upper_mark_eV": -1.9}, "Sn 5s": {"electrons_per_atom": 1.5, "centre_eV": -7.27, "lower_mark_eV": -9.6, "upper_mark_eV": -2.0}, "Sn 5p": {"electrons_per_atom": 2.9, "centre_eV": -2.8, "lower_mark_eV": -6.4, "upper_mark_eV": -0.5}}, "states_at_the_fermi_level_per_eV_per_atom": 0.42, "mean_states_per_eV_per_atom_in_ranges_from_the_fermi_level": {"−1.5 to 0 eV": 0.48, "−0.3 to 0 eV": 0.41, "0 to 0.3 eV": 0.42, "0 to 1.5 eV": 0.38}, "shares_at_the_fermi_level_percent": {"Sn 5p": 51, "Sr 4d": 18, "Pd 4d": 14, "Sn 5s": 10, "the rest": 8}, "states_at_the_fermi_level_per_eV_per_atom_of_its_element": {"Sr 4d": 0.35, "Pd 4d": 0.21, "Sn 5s": 0.081, "Sn 5p": 0.43}}, "ground_state": {"method": "r²SCAN", "program": "our DFT code", "energy_above_hull_meV_per_atom": 48, "magnetic_order": "none"}, "notes_on_the_results": {"notes": ["Within 1.5 eV of the Fermi level the density of states, per eV and atom and averaged over about 0.1 eV, is highest (0.53) at −1.35 eV. Within 1.5 eV of the Fermi level it is lowest (0.33) at +1.30 eV."]}, "run_times": {"this_property": ["Our DFT code, r²SCAN single point with density of states, 2 runs (14 atoms, 9×9×9 k-mesh, 16×16×16 k-mesh for the density of states): 4.0 to 4.5 min each on 16 vCPUs (AMD EPYC).", "Of these, the runs added for the analysis of the shells (methods run: r²SCAN) used 64 vCPU-minutes.", "Of these, the runs added for the analysis of the Fermi level (methods run: r²SCAN) used 73 vCPU-minutes.", "A calculation may also rest on runs that weren't added for it."]}}